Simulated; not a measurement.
{"formula": "Ti3In2Al", "space_group": "P4/mmm", "property": "magnetic moments under pressure", "method": {"name": "r²SCAN, from cells of slightly less and more volume with the shape and atoms relaxed, at 0 K", "program": "dft", "known_error": "In our tests of r²SCAN on three strongly magnetic metals, the net moment's fall with pressure was within 12% of the measured one in two of them, but three times too small in YFe₂, and in 29 crystals whose d ln m/d ln V was 1 or more, another meta-GGA found no magnetic order in half, and typically differed by a factor of two in the rest."}, "notes": ["The remaining notes are on the crystal's structure and ground state.", "r²SCAN can give a metal moments that are too large, or that the real one lacks, and can choose the wrong order."], "caution": "The crystal's structure or ground state is in some doubt; see the notes after the results.", "values": {"log_moment_slope_with_log_volume": 2.13, "hydrostatic_bulk_modulus_GPa": 107}, "structure": {"cell": {"a": 2.932, "c": 12.635}, "sites": [["Ti", "1a", 0, 0, 0], ["Ti", "2g", 0, 0, 0.3502], ["In", "2h", 0.5, 0.5, 0.1747], ["Al", "1d", 0.5, 0.5, 0.5]], "relaxed_in": "r²SCAN", "starting_structure": "a calculated one from the Alexandria database"}, "ground_state": {"method": "r²SCAN", "program": "dft", "energy_above_hull_meV_per_atom": 3, "magnetic_order": "antiferromagnetic", "kind_of_order_is_decided_in_this_method": false}, "notes_on_the_results": {"notes": ["With 2% less and more volume (steps of 0.02 in ln V), and the shape and atoms relaxed, in the same magnetic order, the pressure changes by +2.23 and −2.04 GPa, which is a bulk modulus of 107 GPa. Each 1% of volume changes a by 0.32% and c by 0.35%.", "The integral of the spin density's size, which is 0.29 μB per atom, changes by −3.97% when squeezed and by +4.54% when stretched, so d ln m/d ln V is 2.13.", "The remaining notes are on the crystal's structure and ground state.", "The magnetic order is undecided, since the lowest states are too close to rank with confidence."]}, "run_times": {"this_property": ["r²SCAN relaxation in a fixed cell, 5 runs (12 atoms, 392 k-points, spin-polarised): from 16 s (1 step) to 26 s (3 steps) on 16 vCPUs (AMD EPYC), summing to 99 s."]}}